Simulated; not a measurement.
{"formula": "Ca3Hf2ZrN6", "space_group": "C2/m", "property": "Bader charges", "method": {"name": "r²SCAN, with Bader's analysis of the density", "program": "our DFT code", "known_error": "In our tests on over 100 crystals, our DFT code's and VASP's mean charges of an element differed by 0.01 e in the median, and by about 0.3 e at most, in perchlorates, where our DFT code's match a calculation with all the electrons."}, "notes": ["A Bader charge is not an oxidation state: in a salt it's usually smaller, and in an alloy it also counts how the atoms share the space.", "Our own script averages the atoms' charges, and gives any maximum of the density on a bond between two like atoms of a non-metal or metalloid to those atoms.", "The values leave out spin–orbit coupling."], "structure": {"cell": {"a": 5.697, "b": 9.867, "c": 5.901, "beta": 108.77}, "sites": [["Ca", "2a", 0, 0, 0], ["Ca", "4g", 0, 0.3333, 0], ["Hf", "4h", 0, 0.1667, 0.5], ["Zr", "2d", 0, 0.5, 0.5], ["N", "4i", 0.2357, 0, 0.7136], ["N", "8j", 0.2389, 0.3322, 0.7136]], "relaxed_in": "r²SCAN", "starting_structure": "a calculated one from the Alexandria database"}, "values": {"mean_charges_e": {"Ca": 1.43, "Hf": 2.37, "Zr": 2.32, "N": -1.89}, "mean_basin_volumes_Å3": {"Ca": 11.5, "Hf": 10.8, "Zr": 10.8, "N": 15.0}}, "ground_state": {"method": "r²SCAN", "program": "our DFT code", "energy_above_hull_meV_per_atom": 1, "magnetic_order": "none"}, "notes_on_the_results": {"notes": ["The remaining notes are on the crystal's structure and ground state.", "At its size, the gap in r²SCAN is typically 20 to 40% too narrow, by our tests, and can be under half the real one."]}, "run_times": {"this_property": ["Our DFT code, r²SCAN single point with Bader charges (12 atoms, 256 k-points): 24 s on 4 vCPUs (AMD EPYC)."]}}